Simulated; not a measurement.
{"material": "amorphous SiO₂/largely crystalline HfO₂ with an oxide layer of 50% Nd and 50% Sc", "family": "dipole layers between amorphous silica and largely crystalline hafnia", "design": {"dopant": "Sc", "codopant": "Nd", "share": 50}, "added_cations_1e14_per_cm2": {"Nd": 3.63, "Sc": 3.63}, "method": "Learned potentials made this structure. NEP89 quenched the two films, and PET-MAD relaxed them, and then, with every mass set to 25 u, melted the middle of the stack at 5000 K, held it at 3200 K for 4.5 ps, cooled it to 1400 K in 9 ps and then to 100 K, and relaxed it. r²SCAN in our DFT code at 500 eV (PAW, Γ point, dipole correction) then relaxed it for up to 12 steps, towards 0.12 eV/Å. Atoms tagged 0 stayed where the potentials put them, and those tagged 2 moved as one body. The undoped stacks' and crystalline oxides' values were calculated beforehand in our DFT code, with the same PAW files. A threshold shift is the vacuum step of a blank, which is the same stack with a layer of HfO₂, less this stack's. The learned potential is poor for open 4f shells, so it melted La in place of Nd, and only the DFT relaxation tells the two apart. There Nd is trivalent, with its 4f electrons held in the core, so their levels are left out of the gap.", "check_against_measurements": "This method missed its check: for six elements, differences between mean shifts were 0.32 V off, where 0.25 was allowed and predicting no change gives 0.44. That supports a large change's direction, and not its size. The other quantities are unchecked. No measured shift was compared for Nd. Measured with Sc alone, in other stacks: −0.05 V for a whole film of its oxide, with fixed charge taken out (Adachi et al., ECS Transactions 11(4), 157, 2007).", "limits": "There is no silicon channel, gate metal or fixed charge, and the layer was put at the interface by hand. The potentials have no explicit long-range electrostatics. PET-MAD's energies favour large dipoles more than r²SCAN's do, so it probably exaggerates differences between layers. The slab's free faces can set its gap. The melt's height is fixed by an assumed volume for each oxide, which the added thickness mostly repeats.", "note": "This is one small glass. Its step scatters from glass to glass by 0.6 to 1.2 V, depending on the layer, so only the mean of many is a prediction. A state's shares are as our DFT code divides it among the atoms, and another division would give other shares.", "caution": "Some of these results are doubtful; see the notes after them.", "zero_of_the_shifts": "The blank only adds HfO₂ to HfO₂, which should shift nothing, yet its vacuum step lies 0.26 ± 0.05 V from that of the stack with no layer, for an unknown cause. So the zero of these shifts is unsure by about that much, and those from the blank were mostly more negative than the measured ones.", "threshold_shift_of_all_cells_V": {"mean": -0.433, "standard_error": 0.063, "cells": 128, "mean_from_the_stack_with_no_layer": -0.168}, "r2SCAN": {"vacuum_step_hafnia_less_silica_eV": -0.671, "slab_gap_eV": 3.545, "highest_filled_state_shares": {"Si": 0.0, "O": 0.96, "Hf": 0.04, "Sc": 0.0, "Nd": 0.0}, "lowest_empty_state_shares": {"Si": 0.02, "O": 0.34, "Hf": 0.04, "Sc": 0.53, "Nd": 0.07}, "threshold_shift_V": -0.577, "largest_force_left_eV_per_angstrom": 0.095, "dopants": {"Nd": {"effective_coordination_number": 4.98, "oxygen_bond_angstrom": 2.376, "share_of_its_oxygens_on_Si": 0.63, "share_of_its_oxygens_on_Hf": 0.58}, "Sc": {"effective_coordination_number": 4.58, "oxygen_bond_angstrom": 2.058, "share_of_its_oxygens_on_Si": 0.47, "share_of_its_oxygens_on_Hf": 0.59}}, "Si_O_Si_bridges": 39, "oxygens_on_one_Si": 18, "O_O_bonds": 0}, "structure_from_the_learned_potentials": {"cell_angstrom": [10.5, 10.5, 29.0], "elements": "Si O O O O O O Si O Si O O Si O Si Si O O O O O O O Si O Si Si Si O Si O O Si O Si O O O Si Si O O O O O O Si Si O O O O O O Si Si O O O O O Si Si O O O O Si O Si O Si Hf O O Hf O O Hf Hf Hf O O Hf O O Hf O O O O O O Hf Hf O O Hf O O O O O O O O Hf O O Hf O O Hf Hf O O Hf O O O O O O Hf O Hf O O O Hf O O O Hf Hf Hf Hf O O O O O Hf Hf O O Sc Nd Nd Nd O O O Sc O O O O O O Nd Sc O Sc", "tags": "11101010101011101001100101010110001111101001011000011100110100110100000121111222111222112121221211121112111222122122121122212111121221212121222211111111111111111111", "positions_angstrom": [[9.142, 5.877, 16.733], [4.286, 1.115, 11.811], [7.852, 7.931, 13.045], [4.388, 4.452, 6.086], [9.304, 4.579, 15.722], [7.135, 4.186, 6.019], [1.54, 4.261, 11.39], [8.097, 5.47, 6.394], [5.958, 4.361, 16.279], [2.338, 1.19, 5.83], [6.074, 1.55, 9.829], [5.652, 2.505, 7.463], [5.656, 7.342, 9.652], [7.16, 6.602, 9.814], [8.853, 4.119, 11.482], [0.326, 8.301, 8.455], [3.641, 5.521, 12.716], [5.387, 7.601, 8.064], [7.51, 8.94, 6.997], [2.479, 9.585, 11.673], [6.107, 5.816, 12.323], [2.685, 3.723, 7.798], [7.8, 0.941, 7.588], [0.93, 2.788, 11.069], [9.202, 10.196, 5.442], [4.719, 2.127, 10.573], [0.176, 9.542, 5.773], [0.866, 5.63, 11.948], [9.549, 5.746, 5.694], [6.79, 0.72, 15.356], [5.024, 3.236, 18.746], [5.148, 8.707, 5.802], [6.307, 1.23, 8.235], [0.181, 9.492, 7.387], [2.814, 0.551, 12.312], [0.222, 5.975, 17.131], [9.491, 8.115, 9.356], [4.57, 6.273, 10.292], [7.37, 5.154, 9.09], [5.132, 10.328, 6.058], [9.753, 5.598, 11.383], [1.743, 5.409, 5.858], [5.978, 4.854, 8.3], [9.867, 2.862, 11.402], [0.517, 6.892, 7.665], [3.51, 1.978, 9.519], [4.805, 5.26, 11.573], [0.481, 6.482, 6.091], [0.49, 7.967, 5.305], [2.345, 2.781, 5.373], [3.814, 0.568, 5.513], [5.849, 8.616, 10.602], [1.528, 8.674, 9.485], [1.682, 1.659, 11.948], [2.765, 4.144, 6.228], [6.256, 7.944, 6.733], [7.849, 4.106, 10.21], [3.01, 7.893, 13.834], [8.501, 5.274, 7.97], [4.841, 3.668, 11.126], [6.557, 0.323, 5.395], [7.849, 10.387, 6.326], [3.584, 6.411, 14.088], [5.541, 0.92, 16.394], [1.267, 0.123, 5.201], [0.992, 2.478, 9.493], [5.297, 0.058, 7.684], [2.272, 2.344, 8.544], [1.971, 1.234, 7.414], [5.749, 4.013, 6.909], [7.004, 6.656, 6.114], [1.371, 8.508, 11.096], [9.994, 2.128, 23.364], [0.156, 9.128, 18.148], [5.073, 0.552, 19.498], [9.328, 5.473, 20.014], [7.771, 0.398, 20.064], [3.596, 3.877, 23.791], [2.153, 7.376, 22.269], [4.744, 5.625, 23.357], [1.604, 9.255, 14.9], [4.95, 7.479, 20.136], [2.994, 5.975, 17.951], [9.992, 5.627, 23.372], [5.994, 5.626, 21.772], [6.036, 0.375, 23.738], [9.211, 2.034, 19.579], [7.644, 4.013, 20.099], [8.844, 7.378, 23.799], [2.876, 0.31, 13.915], [8.847, 0.384, 23.799], [2.551, 0.379, 20.184], [8.845, 3.876, 23.794], [4.742, 9.123, 23.362], [1.453, 7.492, 18.18], [0.743, 9.121, 21.787], [7.516, 2.05, 14.848], [6.716, 3.923, 18.206], [2.975, 5.382, 15.233], [0.787, 3.879, 23.737], [2.436, 7.258, 20.113], [2.904, 3.96, 20.226], [6.594, 10.022, 14.244], [3.271, 9.124, 21.975], [10.185, 9.692, 14.607], [1.622, 7.796, 16.131], [0.963, 4.99, 15.402], [8.523, 2.129, 21.975], [0.787, 0.377, 23.737], [7.409, 7.378, 22.265], [7.955, 7.288, 20.276], [3.595, 7.375, 23.79], [9.994, 9.127, 23.374], [3.84, 5.778, 19.784], [8.522, 9.13, 21.988], [3.268, 5.626, 21.974], [6.736, 0.129, 18.255], [0.75, 2.126, 21.782], [2.705, 1.863, 18.081], [2.705, 9.16, 18.286], [0.742, 5.63, 21.785], [3.274, 2.124, 21.98], [6.036, 3.882, 23.737], [3.747, 2.14, 19.767], [3.596, 0.374, 23.793], [4.067, 9.258, 19.715], [10.323, 1.68, 17.858], [10.202, 3.784, 19.714], [10.308, 0.351, 19.959], [7.41, 0.379, 22.271], [10.356, 7.122, 19.517], [8.521, 5.629, 21.984], [6.035, 7.372, 23.733], [9.362, 9.0, 19.759], [7.407, 3.879, 22.265], [1.29, 0.308, 18.445], [4.742, 2.126, 23.37], [1.273, 3.102, 15.41], [5.996, 2.132, 21.787], [8.276, 5.574, 18.079], [0.786, 7.378, 23.747], [5.997, 9.122, 21.78], [2.158, 3.875, 22.264], [2.159, 0.375, 22.266], [8.179, 3.984, 12.88], [1.663, 0.231, 16.268], [8.846, 7.706, 11.133], [9.71, 1.726, 15.706], [5.571, 8.509, 12.828], [7.164, 5.197, 14.339], [10.43, 8.715, 11.78], [7.715, 2.151, 18.075], [0.713, 5.621, 13.558], [6.565, 7.479, 18.871], [1.656, 6.906, 11.377], [8.433, 7.041, 15.85], [5.459, 8.999, 18.158], [5.065, 6.669, 14.806], [7.932, 10.441, 16.294], [7.952, 8.967, 18.387], [3.31, 1.808, 15.929], [4.555, 5.736, 16.637], [5.558, 5.77, 18.415], [8.42, 8.846, 14.798]]}, "structure_after_r2SCAN": {"cell_angstrom": [10.5, 10.5, 29.0], "elements": "Si O O O O O O Si O Si O O Si O Si Si O O O O O O O Si O Si Si Si O Si O O Si O Si O O O Si Si O O O O O O Si Si O O O O O O Si Si O O O O O Si Si O O O O Si O Si O Si Hf O O Hf O O Hf Hf Hf O O Hf O O Hf O O O O O O Hf Hf O O Hf O O O O O O O O Hf O O Hf O O Hf Hf O O Hf O O O O O O Hf O Hf O O O Hf O O O Hf Hf Hf Hf O O O O O Hf Hf O O Sc Nd Nd Nd O O O Sc O O O O O O Nd Sc O Sc", "tags": "11101010101011101001100101010110001111101001011000011100110100110100000121111222111222112121221211121112111222122122121122212111121221212121222211111111111111111111", "positions_angstrom": [[9.136, 5.816, 16.634], [4.274, 1.106, 11.788], [7.854, 7.822, 13.031], [4.388, 4.452, 6.086], [9.268, 4.557, 15.578], [7.135, 4.186, 6.019], [1.579, 4.13, 11.385], [8.097, 5.47, 6.394], [6.038, 4.401, 16.148], [2.338, 1.19, 5.83], [6.08, 1.53, 9.826], [5.652, 2.505, 7.463], [5.624, 7.319, 9.654], [7.15, 6.613, 9.813], [8.886, 4.115, 11.446], [0.326, 8.301, 8.455], [3.618, 5.429, 12.684], [5.387, 7.601, 8.064], [7.51, 8.94, 6.997], [2.599, 9.486, 11.594], [6.057, 5.86, 12.299], [2.685, 3.723, 7.798], [7.8, 0.941, 7.588], [0.902, 2.693, 11.034], [9.202, 10.196, 5.442], [4.726, 2.112, 10.563], [0.176, 9.542, 5.773], [0.941, 5.551, 11.848], [9.549, 5.746, 5.694], [6.75, 0.681, 15.213], [4.982, 3.173, 18.564], [5.148, 8.707, 5.802], [6.307, 1.23, 8.235], [0.181, 9.492, 7.387], [2.826, 0.469, 12.237], [0.223, 5.91, 16.998], [9.514, 8.134, 9.392], [4.557, 6.199, 10.237], [7.368, 5.164, 9.093], [5.132, 10.328, 6.058], [9.843, 5.545, 11.258], [1.743, 5.409, 5.858], [5.978, 4.854, 8.3], [9.845, 2.807, 11.386], [0.517, 6.892, 7.665], [3.507, 1.99, 9.516], [4.793, 5.232, 11.544], [0.481, 6.482, 6.091], [0.49, 7.967, 5.305], [2.345, 2.781, 5.373], [3.814, 0.568, 5.513], [5.71, 8.589, 10.61], [1.554, 8.649, 9.454], [1.624, 1.496, 11.845], [2.765, 4.144, 6.228], [6.256, 7.944, 6.733], [7.855, 4.103, 10.193], [2.996, 7.842, 13.724], [8.501, 5.274, 7.97], [4.881, 3.639, 11.121], [6.557, 0.323, 5.395], [7.849, 10.387, 6.326], [3.541, 6.361, 14.028], [5.465, 0.945, 16.179], [1.267, 0.123, 5.201], [0.957, 2.456, 9.444], [5.297, 0.058, 7.684], [2.272, 2.344, 8.544], [1.971, 1.234, 7.414], [5.749, 4.013, 6.909], [7.004, 6.656, 6.114], [1.483, 8.394, 11.057], [9.972, 2.079, 23.242], [0.119, 9.076, 18.046], [5.03, 0.505, 19.372], [9.313, 5.416, 19.903], [7.731, 0.351, 19.954], [3.574, 3.828, 23.668], [2.132, 7.327, 22.146], [4.722, 5.576, 23.234], [1.512, 9.211, 14.766], [4.924, 7.445, 20.022], [2.987, 5.954, 17.845], [9.97, 5.578, 23.25], [5.972, 5.577, 21.65], [6.014, 0.326, 23.616], [9.166, 1.988, 19.461], [7.622, 3.948, 19.976], [8.822, 7.33, 23.677], [2.852, 0.239, 13.839], [8.826, 0.335, 23.676], [2.514, 0.328, 20.059], [8.823, 3.827, 23.672], [4.721, 9.074, 23.24], [1.424, 7.447, 18.065], [0.722, 9.072, 21.665], [7.594, 1.927, 14.686], [6.698, 3.86, 18.086], [2.928, 5.353, 15.18], [0.765, 3.83, 23.615], [2.417, 7.237, 19.992], [2.899, 3.915, 20.103], [6.546, 9.947, 14.135], [3.25, 9.075, 21.852], [10.082, 9.737, 14.54], [1.538, 7.784, 15.999], [0.91, 4.88, 15.267], [8.501, 2.08, 21.853], [0.766, 0.328, 23.615], [7.387, 7.329, 22.143], [7.935, 7.232, 20.154], [3.574, 7.326, 23.667], [9.973, 9.078, 23.252], [3.818, 5.742, 19.679], [8.5, 9.081, 21.866], [3.246, 5.577, 21.851], [6.701, 0.087, 18.157], [0.728, 2.078, 21.659], [2.657, 1.798, 17.955], [2.666, 9.116, 18.14], [0.72, 5.581, 21.663], [3.253, 2.076, 21.858], [6.015, 3.833, 23.615], [3.711, 2.094, 19.627], [3.574, 0.325, 23.671], [4.015, 9.208, 19.581], [10.26, 1.615, 17.74], [10.178, 3.727, 19.59], [10.268, 0.306, 19.856], [7.388, 0.33, 22.148], [10.335, 7.061, 19.392], [8.499, 5.58, 21.862], [6.014, 7.323, 23.611], [9.33, 8.947, 19.654], [7.385, 3.83, 22.143], [1.236, 0.262, 18.336], [4.721, 2.077, 23.247], [1.225, 2.995, 15.227], [5.975, 2.083, 21.664], [8.28, 5.499, 17.974], [0.764, 7.329, 23.624], [5.975, 9.073, 21.658], [2.136, 3.826, 22.142], [2.137, 0.326, 22.144], [8.24, 4.119, 12.855], [1.575, 0.168, 16.137], [8.926, 7.656, 11.181], [9.718, 1.553, 15.577], [5.543, 8.394, 12.815], [7.181, 5.329, 14.29], [10.582, 8.549, 11.85], [7.657, 2.08, 17.962], [0.749, 5.615, 13.452], [6.526, 7.439, 18.768], [1.772, 6.779, 11.223], [8.385, 6.985, 15.778], [5.419, 8.953, 18.029], [5.032, 6.645, 14.729], [7.833, 10.38, 16.208], [7.917, 8.929, 18.287], [3.219, 1.698, 15.803], [4.55, 5.676, 16.551], [5.539, 5.702, 18.338], [8.354, 8.818, 14.774]]}, "notes_on_the_results": {"known_limit": "Where our DFT code holds a lanthanide's 4f shell in the core, it uses pslibrary's PAW files with an added f projector. That projector was set by agreement with VASP, so a repeat in VASP isn't wholly independent. "}, "run_times": ["melt and quench of 2 cells with the learned potential PET-MAD, 64 runs (164 atoms): 2,202 to 6,378 s each on 4 vCPUs (AMD EPYC, Intel Xeon).", "r²SCAN relaxation in our DFT code, 128 runs (164 atoms): 132 to 704 s each on 16 vCPUs (AMD EPYC, Intel Xeon).", "HSE06 single point in our DFT code, 4 runs (164 atoms): 435 to 778 s each on 16 vCPUs (AMD EPYC)."]}